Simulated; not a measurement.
{"formula": "Pd4Au3Sn2", "space_group": "C2/m", "property": "optical response and colour of a metal", "method": {"name": "r²SCAN", "program": "dft", "known_error": "In our tests on 21 metals, its reflectance near 633 nm missed the measured one by 4 percentage points in the median, but by 19 to 28 in copper, TiN and AuAl₂, and in an earlier test by 38 in VN."}, "notes": ["The spectrum is that of independent particles, without local fields or spin–orbit coupling. The free electrons' damping isn't calculated, but taken as 0.1 eV. The transitions between bands are smeared by 0.1 eV, and their lifetimes, which would smooth peaks and dips, are left out.", "A reflectance is a flat surface's at normal incidence, and the colour is that of its mirror reflection in daylight. They and ε are means over polarisations. The film is free-standing and has that mean ε, and the sunlight is AM1.5G. The sphere is far smaller than the wavelength, and a value for a range is a mean over photon energy.", "r²SCAN puts the filled d bands of Au too high, so any transitions from them begin too low, in a true metal by some tenths of an eV.", "The lowest plasmon is taken as the first energy at which ε₁ rises through zero with an ε₂ under 2, or under 5 if that zero is sharp."], "structure": {"cell": {"a": 8.665, "b": 4.155, "c": 8.687, "beta": 102.44}, "sites": [["Pd", "4i", 0.0019, 0, 0.3217], ["Pd", "4i", 0.3301, 0, 0.1119], ["Au", "2a", 0, 0, 0], ["Au", "4i", 0.3392, 0, 0.4494], ["Sn", "4i", 0.3292, 0, 0.7802]], "relaxed_in": "r²SCAN", "starting_structure": "a calculated one from the Alexandria database"}, "values": {"unscreened_plasma_energy_of_free_electrons_eV": 6.09, "least_unscreened_plasma_energy_over_polarisations_eV": 4.81, "polarisation_of_plasmon_and_onset": "in the direction in which the crystal conducts best", "lowest_plasmon_eV": null, "interband_onset_eV": null, "reflectance_percent": {"450 nm": 47, "550 nm": 51, "633 nm": 59, "650 nm": 61}, "permittivity_at_633_nm": {"ε1": -6.3, "ε2": 11}, "interband_ε2": {"0.5 eV": 60, "0.75 eV": 43, "1 eV": 26, "1.25 eV": 21, "1.5 eV": 14, "2 eV": 10, "3 eV": 9.9, "5 eV": 7.1}, "plasmonic_quality_−ε1/ε2_at_633_nm": 0.58, "colour_CIELAB": {"L*": 77, "a*": 4, "b*": 5, "C*": 6}, "sunlight_absorbed_by_an_opaque_piece_percent": 34, "daylight_through_a_10_nm_film_percent": 37, "width_of_hyperbolic_range_eV": 0.0, "absorption_of_a_small_sphere_in_water_um2_per_um3": {"400 to 700 nm": 23, "700 to 1350 nm": 4.5}, "mean_interband_ε2_from_800_to_2500_nm": 31}, "ground_state": {"method": "r²SCAN", "program": "dft", "energy_above_hull_meV_per_atom": 35, "magnetic_order": "none"}, "notes_on_the_results": {"notes": ["The free electrons' plasma energy is 6.09 eV (7.2 at 6° from a, 6.0 along b and 4.8 nearly perpendicular to the ab plane). The plasmon is given for light polarised in the direction in which the crystal conducts best. That polarisation's ε₁ first rises through zero at 4.50 eV, but with an ε₂ of 6.9 that is too damped to count as a plasmon. That polarisation has no plasmon up to 24 eV.", "For light polarised in the direction in which the crystal conducts best, the ε₂ of the transitions between bands is already over 1 at 0.3 eV, the lowest energy that is looked at, so no onset is given.", "At 633 nm, depending on the polarisation, the reflectance runs from 56 to 62%, a contrast of 6 points.", "The absorption of a small sphere of it in water has no strong, clear peak between 0.5 and 5 eV, but rises to 61 μm² per μm³ by 5 eV. The sphere's plasmon needs ε₁ near −3.5 and a small ε₂.", "From 4.68 eV to 5.84 eV, ε₁ is negative for one polarisation and positive for another, and that is the widest of several such stretches. But to count as hyperbolic it has to be larger in size than ε₂ in both, and no such range is 0.05 eV wide. Within that stretch it comes nearest at 5.20 eV, where ε is −0.49 + 6.2i along a and 0.54 + 6.7i along b."]}, "run_times": {"this_property": ["r²SCAN single point with independent-particle optics (9 atoms, 384 k-points, 192-point k-mesh for the optics, 146 bands, k·p interpolation between the k-points): 2.6 min on 4 vCPUs (AMD EPYC)."]}}